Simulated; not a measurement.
{"formula": "Mg2SeBr2", "space_group": "R-3m", "property": "phonon spectrum", "method": {"name": "harmonic phonons by finite displacements in r²SCAN+rVV10", "program": "The DFT code for the forces and phonopy 4.13 for the interpolation, with our own scripts for the force constants and sums", "known_error": "In our tests of r²SCAN on insulators without moments, the highest optical frequency at Γ, without any longitudinal shift, was typically 1.3% from the measured one (91 crystals) and the entropy at 298 K 1.2% (62), with nine in ten within about 6 and 4%, but one soft polar mode was 30% too low."}, "notes": ["The force constants are from frozen waves at 8 distinct wavevectors, on a superlattice that is at least 15 Å across.", "The LO–TO splitting is from Born charges and ε∞ found by perturbation theory with r²SCAN.", "The sums over the modes are given whether or not the crystal survives to each temperature, and leave out anharmonicity and thermal expansion.", "An instability between the calculated wavevectors could be missed, as could a weak one to a uniform strain.", "The Debye temperature is that of a Debye spectrum with the same mean frequency, and can lie far from the usual one, which rests on the sound waves.", "The dispersion's lines are in the reciprocal axes of the conventional cell, and run from Γ up to the wave that doubles the primitive cell. A point with * is interpolated, which is least sure for the lowest branches, and can make a real mode imaginary. At ζ = 0 the longitudinal modes have their shift for that direction.", "Wavevectors q are in the reciprocal axes of the conventional cell.", "The remaining notes are on the crystal's structure and ground state.", "The gap in r²SCAN+rVV10 is typically 20 to 30% too narrow, by our tests."], "values": {"has_imaginary_modes": false, "highest_frequency_cm-1": 338, "optical_frequencies_at_gamma_cm-1": [67, 67, 102, 102, 112, 167, 198, 198, 200, 200, 276, 338], "frequencies_at_zone_boundary_cm-1": {"q = (0, 0, 3/2)": [17, 17, 36, 62, 62, 102, 104, 104, 169, 199, 199, 200, 200, 331, 338], "q = (1/2, 0, 1/2)": [81, 81, 92, 106, 106, 118, 124, 142, 165, 198, 200, 206, 213, 252, 320], "q = (0, 1/2, 1)": [84, 87, 88, 102, 106, 112, 127, 142, 165, 198, 199, 207, 213, 255, 317]}, "dispersion_cm-1": {"(ζ, 0, 0)": {"ζ = 0": [0, 0, 0, 67, 67, 102, 102, 112, 167, 199, 200, 200, 276, 310, 338], "ζ = 3/8*": [80, 81, 83, 91, 109, 113, 122, 152, 164, 196, 199, 205, 216, 255, 315], "ζ = 3/4": [57, 65, 73, 85, 103, 108, 109, 149, 159, 198, 203, 206, 247, 255, 314], "ζ = 9/8*": [31, 37, 57, 68, 82, 99, 105, 124, 164, 196, 203, 205, 255, 301, 315], "ζ = 3/2": [84, 87, 88, 102, 106, 112, 127, 142, 165, 198, 199, 207, 213, 255, 317]}, "(ζ, ζ, 0)": {"ζ = 0": [0, 0, 0, 67, 67, 102, 102, 112, 167, 199, 200, 200, 276, 310, 338], "ζ = 1/6*": [63, 75, 88, 92, 101, 107, 120, 147, 153, 195, 206, 209, 248, 254, 298], "ζ = 1/4": [91, 91, 97, 105, 111, 116, 139, 141, 154, 194, 210, 212, 231, 251, 279], "ζ = 1/3*": [98, 100, 104, 110, 110, 126, 129, 156, 156, 199, 199, 215, 249, 249, 252], "ζ = 1/2": [84, 87, 88, 102, 106, 112, 127, 142, 165, 198, 199, 207, 213, 255, 317]}, "(0, 0, ζ)": {"ζ = 0": [0, 0, 0, 67, 67, 102, 102, 112, 167, 199, 199, 200, 200, 331, 338], "ζ = 3/8*": [6, 6, 13, 66, 66, 102, 102, 110, 167, 199, 199, 200, 200, 331, 338], "ζ = 3/4*": [12, 12, 24, 64, 64, 103, 103, 107, 168, 199, 199, 200, 200, 331, 338], "ζ = 9/8*": [16, 16, 32, 63, 63, 103, 103, 104, 169, 199, 199, 200, 200, 331, 338], "ζ = 3/2": [17, 17, 36, 62, 62, 102, 104, 104, 169, 199, 199, 200, 200, 331, 338]}}, "density_of_states": {"bin_width_cm-1": 20, "percent_of_modes": [0, 1, 2, 6, 16, 17, 6, 9, 3, 7, 15, 3, 6, 2, 2, 4, 0]}, "mean_frequency_cm-1": 158, "mean_frequency_by_element_cm-1": {"Mg": 215, "Se": 138, "Br": 111}, "debye_temperature_of_the_mean_frequency_K": 303, "widest_gap_cm-1": 24, "branch_groups": [{"branches": 9, "range_cm-1": [0, 169], "kinetic_energy_percent": {"Br": 61, "Se": 28, "Mg": 10}}, {"branches": 6, "range_cm-1": [193, 338], "kinetic_energy_percent": {"Mg": 84}}], "zero_point_energy_meV_per_atom": 29.4, "vibrational_free_energy_meV_per_atom": {"50 K": 29, "100 K": 25, "200 K": 4, "298 K": -27, "600 K": -167, "1000 K": -411}, "vibrational_entropy_J_per_K_mol_atoms": {"50 K": 3.9, "100 K": 12.4, "200 K": 26.0, "298 K": 35.2, "600 K": 52.1, "1000 K": 64.7}, "isochoric_heat_capacity_J_per_K_mol_atoms": {"50 K": 8.0, "100 K": 16.5, "200 K": 22.1, "298 K": 23.6, "600 K": 24.6, "1000 K": 24.8}, "isochoric_specific_heat_at_298_K_J_per_g_K": 0.41, "mean_on_site_force_constant_N_per_m": {"Mg": 72, "Se": 99, "Br": 67}, "rms_displacement_along_one_axis_at_298_K_Å": {"Mg": 0.116, "Se": 0.098, "Br": 0.113}, "rms_displacement_along_one_axis_at_0_K_Å": {"Mg": 0.061, "Se": 0.043, "Br": 0.047}, "rms_displacement_by_axis_at_298_K_Å": {"Mg": {"c": 0.128, "perpendicular to c": 0.11}, "Se": {"c": 0.108, "perpendicular to c": 0.093}, "Br": {"c": 0.114, "perpendicular to c": 0.112}}}, "structure": {"cell": {"a": 3.842, "c": 28.182}, "sites": [["Mg", "6c", 0, 0, 0.3895], ["Se", "3a", 0, 0, 0], ["Br", "6c", 0, 0, 0.2243]], "relaxed_in": "r²SCAN+rVV10", "starting_structure": "a calculated one from the Alexandria database"}, "ground_state": {"method": "r²SCAN+rVV10", "program": "dft", "energy_above_hull_meV_per_atom": 2, "magnetic_order": "none"}, "notes_on_the_results": {"notes": ["The optical frequencies at Γ are without the shift of the longitudinal modes, which takes none above the highest.", "The zone's boundary is listed only where a wave doubles the cell. The softest mode there has 53% of its kinetic energy on Br, 30% on Se and 17% on Mg, and moves the atoms mostly perpendicular to c."]}, "run_times": {"this_property": ["r²SCAN+rVV10 single point, 22 runs: from 5 s (5 atoms, 128 k-points) to 23 s (10 atoms, 64 k-points) on 4 vCPUs, summing to 5.0 min.", "r²SCAN+rVV10 single point, 18 runs (20 atoms, 32 k-points): 12 to 22 s each on 16 vCPUs (Intel Xeon), summing to 4.7 min.", "r²SCAN DFPT permittivity and Born charges with their ground state (5 atoms, 100 k-points, further k-points of its own for the field's response): 28 s on 4 vCPUs (Intel Xeon).", "phonopy, phonon spectrum and thermal properties from given force constants (5 atoms): 2 s on 4 vCPUs (AMD EPYC).", "phonopy, phonon density of states from given force constants (5 atoms): 2 s on 4 vCPUs (AMD EPYC).", "phonopy, phonon dispersion from given force constants (5 atoms): 1 s on 4 vCPUs (AMD EPYC).", "Together these used 97 vCPU-minutes."]}}